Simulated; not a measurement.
{"formula": "Ag5Ga2Sn2", "space_group": "P-1", "property": "relaxed structure and formation energy", "method": {"name": "r²SCAN", "program": "dft", "known_error": "On alloys and other crystals with few anions or none in our tests, it missed measured formation enthalpies by 0.05 eV per atom and volumes by 1.5% on average. Its competing phases and elements may have used any of our builds. Put on one zero, their energies agreed within 0.13 meV per atom in nine of ten, but about one magnetic run in fifty ended in another state."}, "notes": ["The values with spin–orbit coupling rest on a further run, with no atom moved. All the others leave it out.", "The hull is built from a list of measured and predicted phases of these elements, in the same method. Most of those were relaxed by a learned potential and then loosely by DFT, which in a few left the potential's cell as it was.", "In our tests the cohesive energies of 22 transition metals missed by 0.4 eV per atom on average, and a compound carries its elements' errors in proportion.", "The states at the Fermi level are averaged over about 0.1 eV.", "A label such as Ag1 counts that element's sites, in the structure's order.", "The formation energy is relative to fcc Ag, α-Ga and grey Sn.", "Our list of phases has no other structure of this formula, so none was compared.", "r²SCAN puts grey tin, the reference for Sn, about 0.1 eV per atom too far below white tin, the metal (against the real difference in Mehl et al., arXiv:2010.07168). So a metal's formation energy can be about 0.1 eV too high for each Sn atom, as our fit to measured intermetallics also finds, with a wide scatter. That changes its energy above the hull only where elemental Sn is a competing phase."], "values": {"formation_energy_eV_per_atom": 0.094, "energy_above_hull_meV_per_atom": 105, "cohesive_energy_eV_per_atom": 2.86, "band_gap_eV": 0.0, "states_at_fermi_level_per_eV_per_atom": 0.28, "unenhanced_sommerfeld_coefficient_mJ_per_K2_per_mol_of_atoms": 0.67, "density_g_per_cm3": 8.55, "volume_Å3_per_atom": 19.77, "magnetic_order": "none", "formation_energy_with_spin_orbit_eV_per_atom": 0.096, "band_gap_with_spin_orbit_eV": 0.0, "states_at_fermi_level_with_spin_orbit_per_eV_per_atom": 0.28, "dimensions_of_bonding": 3, "is_polar": false, "nearest_neighbours_Å": {"Ag–Ga": 2.65, "Ga–Sn": 2.89}, "neighbours": {"Ag1": "2 Ga at 2.81 Å, 4 Ag (2 at 2.83 and 2 at 2.85 Å) and 4 Sn (2 at 2.93 and 2 at 3.42 Å)", "Ag2": "3 Ga (1 at 2.79, 1 at 2.81 and 1 at 3.22 Å), 6 Ag at 2.85 to 3.31 Å and 3 Sn (1 at 2.98, 1 at 3.04 and 1 at 3.09 Å)", "Ag3": "3 Ga (1 at 2.65, 1 at 2.71 and 1 at 2.77 Å), 4 Ag at 2.83 to 3.01 Å and 3 Sn (1 at 2.95, 1 at 3.04 and 1 at 3.15 Å)", "Ga": "7 Ag (6 at 2.65 to 2.81 and 1 at 3.22 Å), 2 Sn at 2.89 and 3.27 Å and 1 Ga at 2.89 Å", "Sn": "2 Ga at 2.89 and 3.27 Å and 8 Ag at 2.93 to 3.42 Å"}, "shortest_distances_of_other_pairs_Å": {"Sn–Sn": 3.6}, "lowest_mixture_of_other_formulas": [{"formula": "Ag3Ga", "space_group": "R3", "share_of_atoms": 0.741, "formation_energy_eV_per_atom": -0.014, "structure_is_by_analogy": true}, {"formula": "Sn", "share_of_atoms": 0.222}, {"formula": "Ga", "share_of_atoms": 0.037}], "energy_above_that_mixture_meV_per_atom": 105}, "structure": {"cell": {"a": 5.255, "b": 5.639, "c": 7.055, "alpha": 71.58, "beta": 71.86, "gamma": 66.67}, "sites": [["Ag", "1a", 0, 0, 0], ["Ag", "2i", 0.2768, 0.8782, 0.6086], ["Ag", "2i", 0.3026, 0.3351, 0.7264], ["Ga", "2i", 0.1762, 0.6485, 0.354], ["Sn", "2i", 0.2803, 0.2203, 0.1685]], "relaxed_in": "r²SCAN", "before_relaxation": {"source": "a calculated one from the Alexandria database", "space_group": "P-1", "cell": {"a": 5.273, "b": 5.818, "c": 6.981, "alpha": 70.28, "beta": 69.5, "gamma": 72.26}, "sites": [["Ag", "1a", 0, 0, 0], ["Ag", "2i", 0.2428, 0.8978, 0.6001], ["Ag", "2i", 0.3184, 0.3526, 0.6994], ["Ga", "2i", 0.1612, 0.6668, 0.34], ["Sn", "2i", 0.3426, 0.2286, 0.1476]]}}, "notes_on_the_results": {"notes": ["DFT reaches this structure both by itself and after a learned potential has taken the relaxation's first steps. No distortion of lower symmetry was looked for, except any that an order of spins or orbitals brings, so the crystal may be unstable against one.", "No lower state came from starting with parallel spins."]}, "run_times": {"relaxation_and_ground_state": ["The learned potential PET-MAD, first guess at the structure, which DFT may not use (9 atoms): 13 s on 4 vCPUs (AMD EPYC).", "r²SCAN single point, 2 runs (9 atoms, 60 k-points, spin-polarised): 16 to 17 s each on 4 vCPUs (Intel Xeon).", "r²SCAN single point, 4 runs (9 atoms): from 10 s (210 k-points, light settings) to 19 s (210 k-points, spin-polarised, light settings) on 16 vCPUs, summing to 53 s.", "r²SCAN relaxation, 5 runs (9 atoms): from 15 s (90 k-points, 5 steps) to 47 s (480 k-points, 6 steps) on 16 vCPUs (AMD EPYC), summing to 2.3 min.", "r²SCAN single point with band energies (9 atoms, 288 k-points, bands at 658 k-points): 56 s on 16 vCPUs (Intel Xeon).", "r²SCAN single point with density of states (9 atoms, 120 k-points, 960-point k-mesh for the density of states): 9 s on 16 vCPUs (AMD EPYC).", "r²SCAN+SOC single point with density of states (9 atoms, 120 k-points, 960-point k-mesh for the density of states): 45 s on 16 vCPUs (AMD EPYC).", "Together these used 84 vCPU-minutes."]}}